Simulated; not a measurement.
{"material": "amorphous Al₀.₇Ti₀.₃O₁.₆₅ on 4H-SiC", "family": "amorphous insulators on GaN and silicon carbide", "design": {"channel": "4H-SiC", "host": "Al", "guest": "Ti", "share": 0.3, "nitrogen": 0}, "what": "one periodic stack of amorphous Al₀.₇Ti₀.₃O₁.₆₅ and 4H-SiC(0001), with two interfaces", "formula": "Al28Ti12C120H24O78Si120", "method": "Quenched from the melt with the learned potential PET-MAD, and partly relaxed in r²SCAN with the channel's inner planes held. The barriers use this stack's line-up, HSE06 edges for the channel, and dielectric-dependent PBE0 edges for the vibrating glass. The channel is two mirrored halves, whose backs are capped with hydrogen and face each other across a gap.", "check_against_measurements": {"summary": "Barriers for holes were compared with 18 photoemission values from three groups, mostly of simple oxides on GaN. A change of insulator within one group's values was 0.63 eV off, against 1.03 eV for predicting no change, but among the metal oxides alone it was hardly better than predicting no change. Barriers for electrons failed the same check (1.6 eV off, no better than no change), and oxynitrides, the interface's own dipole and the other properties are unchecked.", "properties": {"barrier for holes": {"bar": "missed, with an error in a change of 0.63 eV, where 0.5 was allowed and predicting no change gives 1.03", "least_change_taken_as_resolved": "0.65 eV"}}, "failed": {"barrier for electrons": "an error in a change of 1.63 eV, against a bar of 0.50 and 1.60 for predicting no change"}}, "known_limit": "Against 12 measured cases on GaN and SiC, ten of this method's conduction edges were within about 0.8 eV, as often high as low. MgO's was about 3 eV too low, and that of an oxide of Al and Ti 1.5 eV too high. So a change in the barrier for electrons between insulators was no better than predicting none.", "caveats": ["By our own rule, a cell is partly crystallised if its cations' strongest Bragg peak is over half a perfect crystal's. Glassy ones have 0.15 to 0.4 of it, and some lie between.", "The hybrid's gaps of these glasses can miss those of real films by about 2 eV either way. Silica's is 9.9 eV against a measured 8.9 (Afanas'ev and Stesmans, 2000), and MgO's barriers on GaN are 2.3 eV for holes and 0.1 for electrons, against a measured 1.2 and 2.8 (Supardan and colleagues, 2019)."], "why_null": "On GaN, this method put the conduction edge about 3 eV too low for MgO, and 1.5 eV too high for an oxide of Al and Ti, so it gives no barrier for electrons for insulators like those.", "against_photoemission": "This very pair wasn't compared. In the check's Al₂O₃ on 4H-SiC, the insulator's conduction edge over the channel's valence edge is 0.82 eV below one group's measured value, and the barrier for holes is 0.71 eV above one group's measured value. This design may miss by another amount.", "quench_ps": 13.8, "partly_crystallised": false, "strongest_bragg_peak_of_the_cations": 0.386, "barriers_ev": {"electrons": null, "holes": 2.362}, "r2scan_gap_at_one_k_point_ev": 1.158, "largest_force_left_ev_angstrom": 0.108, "structure_from_learned_potential": {"lattice_angstrom": [[9.228, 5.328, 0.0], [-9.228, 5.328, 0.0], [0.0, 0.0, 44.556]], "sites_fractional": [["Si", 0.0022, 0.4997, 0.6159], ["Si", 0.1654, 0.8296, 0.6154], ["Si", 0.999, 0.0008, 0.6157], ["Si", 0.1637, 0.3322, 0.6148], ["Si", 0.3338, 0.6671, 0.6154], ["Si", 0.3258, 0.1649, 0.6173], ["Si", 0.499, 0.5005, 0.6148], ["Si", 0.6645, 0.8338, 0.6147], ["Si", 0.5028, 0.003, 0.6158], ["Si", 0.6665, 0.3345, 0.6151], ["Si", 0.833, 0.6728, 0.6172], ["Si", 0.8328, 0.1695, 0.614], ["C", 0.1671, 0.6648, 0.6009], ["C", 0.3327, 0.0004, 0.6027], ["C", 0.1637, 0.1666, 0.6008], ["C", 0.3317, 0.4994, 0.6012], ["C", 0.4988, 0.8342, 0.6012], ["C", 0.497, 0.332, 0.6023], ["C", 0.6655, 0.667, 0.6008], ["C", 0.832, 0.0001, 0.6013], ["C", 0.6664, 0.1686, 0.6001], ["C", 0.8352, 0.5042, 0.603], ["C", 0.0007, 0.8349, 0.6015], ["C", 0.0001, 0.3349, 0.6003], ["Si", 0.1667, 0.6661, 0.5587], ["Si", 0.3331, 0.0003, 0.5595], ["Si", 0.1661, 0.1664, 0.5587], ["Si", 0.3329, 0.4999, 0.5587], ["Si", 0.4996, 0.8335, 0.5587], ["Si", 0.499, 0.3327, 0.5592], ["Si", 0.6666, 0.6666, 0.5587], ["Si", 0.8332, 0.9999, 0.5587], ["Si", 0.6664, 0.1669, 0.5584], ["Si", 0.8339, 0.5012, 0.5595], ["Si", 0.0001, 0.8336, 0.5591], ["Si", 0.0001, 0.3339, 0.5584], ["C", 0.1667, 0.5, 0.5445], ["C", 0.3333, 0.8333, 0.5445], ["C", 0.1667, 1.0, 0.5445], ["C", 0.3333, 0.3333, 0.5445], ["C", 0.5, 0.6667, 0.5445], ["C", 0.5, 0.1667, 0.5445], ["C", 0.6667, 0.5, 0.5445], ["C", 0.8333, 0.8333, 0.5445], ["C", 0.6667, 1.0, 0.5445], ["C", 0.8333, 0.3333, 0.5445], ["C", 0.0, 0.6667, 0.5445], ["C", 0.0, 0.1667, 0.5445], ["Si", 0.1667, 0.5, 0.502], ["Si", 0.3333, 0.8333, 0.502], ["Si", 0.1667, 1.0, 0.502], ["Si", 0.3333, 0.3333, 0.502], ["Si", 0.5, 0.6667, 0.502], ["Si", 0.5, 0.1667, 0.502], ["Si", 0.6667, 0.5, 0.502], ["Si", 0.8333, 0.8333, 0.502], ["Si", 0.6667, 1.0, 0.502], ["Si", 0.8333, 0.3333, 0.502], ["Si", 0.0, 0.6667, 0.502], ["Si", 0.0, 0.1667, 0.502], ["C", 0.1667, 0.6667, 0.4879], ["C", 0.3333, 0.0, 0.4879], ["C", 0.1667, 0.1667, 0.4879], ["C", 0.3333, 0.5, 0.4879], ["C", 0.5, 0.8333, 0.4879], ["C", 0.5, 0.3333, 0.4879], ["C", 0.6667, 0.6667, 0.4879], ["C", 0.8333, 0.0, 0.4879], ["C", 0.6667, 0.1667, 0.4879], ["C", 0.8333, 0.5, 0.4879], ["C", 0.0, 0.8333, 0.4879], ["C", 0.0, 0.3333, 0.4879], ["Si", 0.1667, 0.6667, 0.4455], ["Si", 0.3333, 0.0, 0.4455], ["Si", 0.1667, 0.1667, 0.4455], ["Si", 0.3333, 0.5, 0.4455], ["Si", 0.5, 0.8333, 0.4455], ["Si", 0.5, 0.3333, 0.4455], ["Si", 0.6667, 0.6667, 0.4455], ["Si", 0.8333, 0.0, 0.4455], ["Si", 0.6667, 0.1667, 0.4455], ["Si", 0.8333, 0.5, 0.4455], ["Si", 0.0, 0.8333, 0.4455], ["Si", 0.0, 0.3333, 0.4455], ["C", 1.0, 0.5, 0.4315], ["C", 0.1667, 0.8333, 0.4315], ["C", 0.0, 0.0, 0.4315], ["C", 0.1667, 0.3333, 0.4315], ["C", 0.3333, 0.6667, 0.4315], ["C", 0.3333, 0.1667, 0.4315], ["C", 0.5, 0.5, 0.4315], ["C", 0.6667, 0.8333, 0.4315], ["C", 0.5, 1.0, 0.4315], ["C", 0.6667, 0.3333, 0.4315], ["C", 0.8333, 0.6667, 0.4315], ["C", 0.8333, 0.1667, 0.4315], ["Si", 1.0, 0.5, 0.389], ["Si", 0.1667, 0.8333, 0.389], ["Si", 0.0, 0.0, 0.389], ["Si", 0.1667, 0.3333, 0.389], ["Si", 0.3333, 0.6667, 0.389], ["Si", 0.3333, 0.1667, 0.389], ["Si", 0.5, 0.5, 0.389], ["Si", 0.6667, 0.8333, 0.389], ["Si", 0.5, 1.0, 0.389], ["Si", 0.6667, 0.3333, 0.389], ["Si", 0.8333, 0.6667, 0.389], ["Si", 0.8333, 0.1667, 0.389], ["C", 0.1667, 0.6667, 0.3749], ["C", 0.3333, 0.0, 0.3749], ["C", 0.1667, 0.1667, 0.3749], ["C", 0.3333, 0.5, 0.3749], ["C", 0.5, 0.8333, 0.3749], ["C", 0.5, 0.3333, 0.3749], ["C", 0.6667, 0.6667, 0.3749], ["C", 0.8333, 0.0, 0.3749], ["C", 0.6667, 0.1667, 0.3749], ["C", 0.8333, 0.5, 0.3749], ["C", 0.0, 0.8333, 0.3749], ["C", 0.0, 0.3333, 0.3749], ["H", 0.1667, 0.6667, 0.3508], ["H", 0.3333, 0.0, 0.3508], ["H", 0.1667, 0.1667, 0.3508], ["H", 0.3333, 0.5, 0.3508], ["H", 0.5, 0.8333, 0.3508], ["H", 0.5, 0.3333, 0.3508], ["H", 0.6667, 0.6667, 0.3508], ["H", 0.8333, 0.0, 0.3508], ["H", 0.6667, 0.1667, 0.3508], ["H", 0.8333, 0.5, 0.3508], ["H", 0.0, 0.8333, 0.3508], ["H", 0.0, 0.3333, 0.3508], ["Si", 0.0011, 0.5038, 0.9998], ["Si", 0.1703, 0.8394, 0.0007], ["Si", 0.0014, 0.0009, 0.9996], ["Si", 0.173, 0.3442, 0.9997], ["Si", 0.334, 0.6725, 0.0014], ["Si", 0.3363, 0.1719, 0.0019], ["Si", 0.5048, 0.5068, 0.0006], ["Si", 0.6727, 0.8406, 0.9984], ["Si", 0.5007, 0.0084, 0.0013], ["Si", 0.6679, 0.337, 0.0013], ["Si", 0.835, 0.6718, 0.0001], ["Si", 0.8318, 0.17, 0.9989], ["C", 0.1656, 0.6703, 0.0147], ["C", 0.3345, 0.0049, 0.0156], ["C", 0.1675, 0.1718, 0.0131], ["C", 0.3383, 0.5068, 0.0147], ["C", 0.5041, 0.8403, 0.0131], ["C", 0.5024, 0.3383, 0.0148], ["C", 0.6694, 0.6734, 0.014], ["C", 0.837, 0.006, 0.0133], ["C", 0.6685, 0.1714, 0.0147], ["C", 0.8345, 0.5037, 0.0138], ["C", 0.002, 0.8362, 0.0142], ["C", 0.001, 0.3359, 0.0131], ["Si", 0.1659, 0.6671, 0.0567], ["Si", 0.3335, 0.0006, 0.0573], ["Si", 0.1663, 0.1674, 0.0562], ["Si", 0.3343, 0.5011, 0.0568], ["Si", 0.5011, 0.8345, 0.0562], ["Si", 0.5005, 0.3341, 0.057], ["Si", 0.667, 0.6682, 0.0564], ["Si", 0.8341, 0.0011, 0.0561], ["Si", 0.6671, 0.1674, 0.0569], ["Si", 0.8338, 0.5008, 0.0565], ["Si", 0.0002, 0.8336, 0.0566], ["Si", 0.0, 0.3333, 0.0561], ["C", 0.1667, 0.5, 0.0705], ["C", 0.3333, 0.8333, 0.0705], ["C", 0.1667, 1.0, 0.0705], ["C", 0.3333, 0.3333, 0.0705], ["C", 0.5, 0.6667, 0.0705], ["C", 0.5, 0.1667, 0.0705], ["C", 0.6667, 0.5, 0.0705], ["C", 0.8333, 0.8333, 0.0705], ["C", 0.6667, 1.0, 0.0705], ["C", 0.8333, 0.3333, 0.0705], ["C", 0.0, 0.6667, 0.0705], ["C", 0.0, 0.1667, 0.0705], ["Si", 0.1667, 0.5, 0.113], ["Si", 0.3333, 0.8333, 0.113], ["Si", 0.1667, 1.0, 0.113], ["Si", 0.3333, 0.3333, 0.113], ["Si", 0.5, 0.6667, 0.113], ["Si", 0.5, 0.1667, 0.113], ["Si", 0.6667, 0.5, 0.113], ["Si", 0.8333, 0.8333, 0.113], ["Si", 0.6667, 1.0, 0.113], ["Si", 0.8333, 0.3333, 0.113], ["Si", 0.0, 0.6667, 0.113], ["Si", 0.0, 0.1667, 0.113], ["C", 0.1667, 0.6667, 0.1272], ["C", 0.3333, 0.0, 0.1272], ["C", 0.1667, 0.1667, 0.1272], ["C", 0.3333, 0.5, 0.1272], ["C", 0.5, 0.8333, 0.1272], ["C", 0.5, 0.3333, 0.1272], ["C", 0.6667, 0.6667, 0.1272], ["C", 0.8333, 0.0, 0.1272], ["C", 0.6667, 0.1667, 0.1272], ["C", 0.8333, 0.5, 0.1272], ["C", 0.0, 0.8333, 0.1272], ["C", 0.0, 0.3333, 0.1272], ["Si", 0.1667, 0.6667, 0.1695], ["Si", 0.3333, 0.0, 0.1695], ["Si", 0.1667, 0.1667, 0.1695], ["Si", 0.3333, 0.5, 0.1695], ["Si", 0.5, 0.8333, 0.1695], ["Si", 0.5, 0.3333, 0.1695], ["Si", 0.6667, 0.6667, 0.1695], ["Si", 0.8333, 0.0, 0.1695], ["Si", 0.6667, 0.1667, 0.1695], ["Si", 0.8333, 0.5, 0.1695], ["Si", 0.0, 0.8333, 0.1695], ["Si", 0.0, 0.3333, 0.1695], ["C", 1.0, 0.5, 0.1835], ["C", 0.1667, 0.8333, 0.1835], ["C", 0.0, 0.0, 0.1835], ["C", 0.1667, 0.3333, 0.1835], ["C", 0.3333, 0.6667, 0.1835], ["C", 0.3333, 0.1667, 0.1835], ["C", 0.5, 0.5, 0.1835], ["C", 0.6667, 0.8333, 0.1835], ["C", 0.5, 1.0, 0.1835], ["C", 0.6667, 0.3333, 0.1835], ["C", 0.8333, 0.6667, 0.1835], ["C", 0.8333, 0.1667, 0.1835], ["Si", 1.0, 0.5, 0.226], ["Si", 0.1667, 0.8333, 0.226], ["Si", 0.0, 0.0, 0.226], ["Si", 0.1667, 0.3333, 0.226], ["Si", 0.3333, 0.6667, 0.226], ["Si", 0.3333, 0.1667, 0.226], ["Si", 0.5, 0.5, 0.226], ["Si", 0.6667, 0.8333, 0.226], ["Si", 0.5, 1.0, 0.226], ["Si", 0.6667, 0.3333, 0.226], ["Si", 0.8333, 0.6667, 0.226], ["Si", 0.8333, 0.1667, 0.226], ["C", 0.1667, 0.6667, 0.2402], ["C", 0.3333, 0.0, 0.2402], ["C", 0.1667, 0.1667, 0.2402], ["C", 0.3333, 0.5, 0.2402], ["C", 0.5, 0.8333, 0.2402], ["C", 0.5, 0.3333, 0.2402], ["C", 0.6667, 0.6667, 0.2402], ["C", 0.8333, 0.0, 0.2402], ["C", 0.6667, 0.1667, 0.2402], ["C", 0.8333, 0.5, 0.2402], ["C", 0.0, 0.8333, 0.2402], ["C", 0.0, 0.3333, 0.2402], ["H", 0.1667, 0.6667, 0.2642], ["H", 0.3333, 0.0, 0.2642], ["H", 0.1667, 0.1667, 0.2642], ["H", 0.3333, 0.5, 0.2642], ["H", 0.5, 0.8333, 0.2642], ["H", 0.5, 0.3333, 0.2642], ["H", 0.6667, 0.6667, 0.2642], ["H", 0.8333, 0.0, 0.2642], ["H", 0.6667, 0.1667, 0.2642], ["H", 0.8333, 0.5, 0.2642], ["H", 0.0, 0.8333, 0.2642], ["H", 0.0, 0.3333, 0.2642], ["O", 0.1818, 0.8187, 0.8615], ["Al", 0.3527, 0.0961, 0.7139], ["Al", 0.1784, 0.0218, 0.9424], ["Ti", 0.9684, 0.2682, 0.8391], ["Al", 0.2323, 0.8255, 0.7398], ["O", 0.5256, 0.017, 0.6521], ["O", 0.7911, 0.2104, 0.8541], ["O", 0.7354, 0.6669, 0.9121], ["O", 0.0054, 0.3481, 0.921], ["O", 0.4961, 0.7155, 0.76], ["O", 0.1472, 0.3189, 0.6521], ["Al", 0.3729, 0.0627, 0.7876], ["O", 0.8555, 0.0158, 0.9168], ["O", 0.1941, 0.081, 0.8577], ["Ti", 0.7961, 0.6992, 0.8156], ["Al", 0.507, 0.1809, 0.9382], ["Al", 0.1628, 0.5179, 0.9394], ["O", 0.2809, 0.7321, 0.7106], ["O", 0.8203, 0.6599, 0.8531], ["Ti", 0.5559, 0.352, 0.8269], ["O", 0.0547, 0.1838, 0.8138], ["O", 0.6971, 0.862, 0.962], ["O", 0.0228, 0.1921, 0.6964], ["O", 0.3382, 0.1716, 0.9646], ["O", 0.2055, 0.9254, 0.7055], ["Al", 0.8084, 0.8278, 0.6732], ["O", 0.3125, 0.6634, 0.8141], ["O", 0.3154, 0.6784, 0.9654], ["O", 0.5054, 0.3461, 0.922], ["O", 0.9875, 0.668, 0.7032], ["O", 0.0562, 0.9078, 0.9121], ["Ti", 0.6823, 0.5078, 0.7583], ["O", 0.0471, 0.4025, 0.8057], ["Al", 0.8997, 0.3822, 0.729], ["O", 0.5087, 0.8661, 0.9234], ["O", 0.1829, 0.6516, 0.7602], ["O", 0.5165, 0.5017, 0.9638], ["O", 0.5234, 0.1992, 0.8063], ["O", 0.1578, 0.7984, 0.6514], ["O", 0.6659, 0.3363, 0.9636], ["Al", 0.6833, 0.5185, 0.9408], ["O", 0.9843, 0.8737, 0.8108], ["Ti", 0.4749, 0.6344, 0.6756], ["Al", 0.1052, 0.8128, 0.825], ["Al", 0.6916, 0.9966, 0.9365], ["O", 0.7183, 0.9609, 0.7344], ["O", 0.6648, 0.1828, 0.9157], ["O", 0.8053, 0.1675, 0.9619], ["Ti", 0.4964, 0.7452, 0.7997], ["O", 0.7525, 0.7038, 0.7587], ["O", 0.8243, 0.6694, 0.9635], ["Ti", 0.8972, 0.0989, 0.7283], ["Ti", 0.3496, 0.372, 0.9336], ["O", 0.3432, 0.6661, 0.6526], ["O", 0.355, 0.5206, 0.7077], ["O", 0.271, 0.2077, 0.7103], ["Al", 0.7627, 0.5489, 0.8849], ["O", 0.0606, 0.2574, 0.8705], ["O", 0.0123, 0.0916, 0.7595], ["O", 0.1838, 0.1964, 0.9218], ["O", 0.6852, 0.5006, 0.8014], ["Al", 0.8425, 0.3436, 0.9359], ["Ti", 0.6491, 0.1811, 0.6745], ["Al", 0.6422, 0.1959, 0.8747], ["Al", 0.0629, 0.2784, 0.7772], ["O", 0.2307, 0.6892, 0.9171], ["O", 0.5419, 0.9247, 0.8132], ["O", 0.6489, 0.7309, 0.8175], ["O", 0.0697, 0.4688, 0.7083], ["O", 0.0185, 0.4917, 0.6534], ["O", 0.6663, 0.3296, 0.6517], ["O", 0.1928, 0.8635, 0.964], ["Al", 0.6557, 0.7752, 0.7378], ["O", 0.8306, 0.6974, 0.6531], ["O", 0.8374, 0.188, 0.6503], ["O", 0.6622, 0.8269, 0.6518], ["O", 0.6397, 0.7128, 0.7005], ["O", 0.4941, 0.5112, 0.652], ["O", 0.236, 0.1121, 0.7917], ["Al", 0.3354, 0.3718, 0.7303], ["O", 0.2825, 0.9064, 0.8101], ["O", 0.3868, 0.3443, 0.8313], ["O", 0.6477, 0.3683, 0.8653], ["O", 0.4644, 0.0504, 0.8656], ["Al", 0.3947, 0.7045, 0.9021], ["O", 0.9995, 0.4927, 0.9629], ["Al", 0.0633, 0.9773, 0.7772], ["O", 0.2191, 0.4016, 0.7553], ["Al", 0.019, 0.1943, 0.9081], ["O", 0.3378, 0.024, 0.9208], ["O", 0.2012, 0.3812, 0.9636], ["O", 0.3686, 0.0113, 0.7505], ["Al", 0.0204, 0.838, 0.7158], ["O", 0.0098, 0.9826, 0.9628], ["Al", 0.34, 0.848, 0.9421], ["Ti", 0.219, 0.9721, 0.8836], ["O", 0.2952, 0.1604, 0.6531], ["O", 0.4929, 0.0209, 0.9642], ["O", 0.4978, 0.4041, 0.7467], ["Al", 0.9879, 0.3192, 0.6745], ["O", 0.529, 0.1712, 0.7025], ["O", 0.9088, 0.906, 0.7073], ["O", 0.9204, 0.2613, 0.7533], ["O", 0.4345, 0.7647, 0.866], ["Al", 0.1354, 0.5913, 0.7977], ["Al", 0.8719, 0.8491, 0.9295], ["Al", 0.2163, 0.1886, 0.8261], ["O", 0.8061, 0.4555, 0.7458], ["Al", 0.2357, 0.563, 0.7311], ["O", 0.9935, 0.0024, 0.653], ["Al", 0.1514, 0.1663, 0.6734], ["Ti", 0.4052, 0.8825, 0.842], ["O", 0.3401, 0.521, 0.9156], ["Ti", 0.1265, 0.6685, 0.6813], ["O", 0.0156, 0.6388, 0.8127], ["O", 0.0749, 0.8501, 0.7542], ["O", 0.8057, 0.4751, 0.9169], ["O", 0.8182, 0.2545, 0.7003]]}, "structure_after_r2scan": {"lattice_angstrom": [[9.228, 5.328, 0.0], [-9.228, 5.328, 0.0], [0.0, 0.0, 44.556]], "sites_fractional": [["Si", 0.0012, 0.496, 0.6154], ["Si", 0.1646, 0.8259, 0.6153], ["Si", 0.9976, 0.9967, 0.6152], ["Si", 0.1621, 0.3282, 0.6146], ["Si", 0.3337, 0.6641, 0.6149], ["Si", 0.3248, 0.1616, 0.6168], ["Si", 0.4982, 0.4975, 0.614], ["Si", 0.6638, 0.8306, 0.6145], ["Si", 0.5022, 0.0005, 0.6154], ["Si", 0.6651, 0.3314, 0.6148], ["Si", 0.8322, 0.6689, 0.6166], ["Si", 0.8314, 0.166, 0.6135], ["C", 0.1665, 0.6619, 0.6008], ["C", 0.3317, 0.9973, 0.6026], ["C", 0.1626, 0.1635, 0.6005], ["C", 0.3304, 0.4961, 0.6011], ["C", 0.4984, 0.8318, 0.6012], ["C", 0.496, 0.3291, 0.602], ["C", 0.6648, 0.6642, 0.6006], ["C", 0.831, 0.9972, 0.6011], ["C", 0.6655, 0.1662, 0.5998], ["C", 0.8343, 0.5008, 0.6028], ["C", 0.0004, 0.8317, 0.6014], ["C", 0.9992, 0.3316, 0.6001], ["Si", 0.1667, 0.6655, 0.5586], ["Si", 0.3329, 0.9996, 0.5594], ["Si", 0.1658, 0.1659, 0.5586], ["Si", 0.3325, 0.4991, 0.5586], ["Si", 0.4996, 0.8331, 0.5587], ["Si", 0.4988, 0.3321, 0.5591], ["Si", 0.6665, 0.6662, 0.5586], ["Si", 0.8329, 0.9993, 0.5587], ["Si", 0.6663, 0.1665, 0.5583], ["Si", 0.8338, 0.5005, 0.5594], ["Si", 0.0002, 0.8331, 0.559], ["Si", 0.0001, 0.3333, 0.5583], ["C", 0.1667, 0.5, 0.5445], ["C", 0.3333, 0.8333, 0.5445], ["C", 0.1667, 1.0, 0.5445], ["C", 0.3333, 0.3333, 0.5445], ["C", 0.5, 0.6667, 0.5445], ["C", 0.5, 0.1667, 0.5445], ["C", 0.6667, 0.5, 0.5445], ["C", 0.8333, 0.8333, 0.5445], ["C", 0.6667, 1.0, 0.5445], ["C", 0.8333, 0.3333, 0.5445], ["C", 0.0, 0.6667, 0.5445], ["C", 0.0, 0.1667, 0.5445], ["Si", 0.1667, 0.5, 0.502], ["Si", 0.3333, 0.8333, 0.502], ["Si", 0.1667, 1.0, 0.502], ["Si", 0.3333, 0.3333, 0.502], ["Si", 0.5, 0.6667, 0.502], ["Si", 0.5, 0.1667, 0.502], ["Si", 0.6667, 0.5, 0.502], ["Si", 0.8333, 0.8333, 0.502], ["Si", 0.6667, 1.0, 0.502], ["Si", 0.8333, 0.3333, 0.502], ["Si", 0.0, 0.6667, 0.502], ["Si", 0.0, 0.1667, 0.502], ["C", 0.1667, 0.6667, 0.4879], ["C", 0.3333, 0.0, 0.4879], ["C", 0.1667, 0.1667, 0.4879], ["C", 0.3333, 0.5, 0.4879], ["C", 0.5, 0.8333, 0.4879], ["C", 0.5, 0.3333, 0.4879], ["C", 0.6667, 0.6667, 0.4879], ["C", 0.8333, 0.0, 0.4879], ["C", 0.6667, 0.1667, 0.4879], ["C", 0.8333, 0.5, 0.4879], ["C", 0.0, 0.8333, 0.4879], ["C", 0.0, 0.3333, 0.4879], ["Si", 0.1667, 0.6667, 0.4455], ["Si", 0.3333, 0.0, 0.4455], ["Si", 0.1667, 0.1667, 0.4455], ["Si", 0.3333, 0.5, 0.4455], ["Si", 0.5, 0.8333, 0.4455], ["Si", 0.5, 0.3333, 0.4455], ["Si", 0.6667, 0.6667, 0.4455], ["Si", 0.8333, 0.0, 0.4455], ["Si", 0.6667, 0.1667, 0.4455], ["Si", 0.8333, 0.5, 0.4455], ["Si", 0.0, 0.8333, 0.4455], ["Si", 0.0, 0.3333, 0.4455], ["C", 1.0, 0.5, 0.4315], ["C", 0.1667, 0.8333, 0.4315], ["C", 0.0, 0.0, 0.4315], ["C", 0.1667, 0.3333, 0.4315], ["C", 0.3333, 0.6667, 0.4315], ["C", 0.3333, 0.1667, 0.4315], ["C", 0.5, 0.5, 0.4315], ["C", 0.6667, 0.8333, 0.4315], ["C", 0.5, 1.0, 0.4315], ["C", 0.6667, 0.3333, 0.4315], ["C", 0.8333, 0.6667, 0.4315], ["C", 0.8333, 0.1667, 0.4315], ["Si", 1.0, 0.5, 0.389], ["Si", 0.1667, 0.8333, 0.389], ["Si", 0.0, 0.0, 0.389], ["Si", 0.1667, 0.3333, 0.389], ["Si", 0.3333, 0.6667, 0.389], ["Si", 0.3333, 0.1667, 0.389], ["Si", 0.5, 0.5, 0.389], ["Si", 0.6667, 0.8333, 0.389], ["Si", 0.5, 1.0, 0.389], ["Si", 0.6667, 0.3333, 0.389], ["Si", 0.8333, 0.6667, 0.389], ["Si", 0.8333, 0.1667, 0.389], ["C", 0.1667, 0.6667, 0.3749], ["C", 0.3333, 0.0, 0.3749], ["C", 0.1667, 0.1667, 0.3749], ["C", 0.3333, 0.5, 0.3749], ["C", 0.5, 0.8333, 0.3749], ["C", 0.5, 0.3333, 0.3749], ["C", 0.6667, 0.6667, 0.3749], ["C", 0.8333, 0.0, 0.3749], ["C", 0.6667, 0.1667, 0.3749], ["C", 0.8333, 0.5, 0.3749], ["C", 0.0, 0.8333, 0.3749], ["C", 0.0, 0.3333, 0.3749], ["H", 0.1667, 0.6667, 0.3508], ["H", 0.3333, 0.0, 0.3508], ["H", 0.1667, 0.1667, 0.3508], ["H", 0.3333, 0.5, 0.3508], ["H", 0.5, 0.8333, 0.3508], ["H", 0.5, 0.3333, 0.3508], ["H", 0.6667, 0.6667, 0.3508], ["H", 0.8333, 0.0, 0.3508], ["H", 0.6667, 0.1667, 0.3508], ["H", 0.8333, 0.5, 0.3508], ["H", 0.0, 0.8333, 0.3508], ["H", 0.0, 0.3333, 0.3508], ["Si", 0.0005, 0.5003, 0.9996], ["Si", 0.1693, 0.8361, 0.0005], ["Si", 0.0009, 0.9989, 1.0], ["Si", 0.1721, 0.3407, 0.9997], ["Si", 0.3331, 0.6691, 0.0011], ["Si", 0.335, 0.1684, 0.0016], ["Si", 0.5035, 0.5027, 0.0003], ["Si", 0.6727, 0.8373, 0.9979], ["Si", 0.4996, 0.0049, 0.0008], ["Si", 0.6665, 0.3335, 0.0011], ["Si", 0.8345, 0.6698, 0.9998], ["Si", 0.831, 0.167, 0.999], ["C", 0.1651, 0.6675, 0.0144], ["C", 0.3338, 0.002, 0.0153], ["C", 0.1673, 0.1696, 0.0131], ["C", 0.3376, 0.5041, 0.0144], ["C", 0.5038, 0.8374, 0.0126], ["C", 0.5011, 0.335, 0.0146], ["C", 0.6684, 0.6703, 0.0137], ["C", 0.8358, 0.003, 0.0132], ["C", 0.6672, 0.1684, 0.0145], ["C", 0.834, 0.5016, 0.0133], ["C", 0.0014, 0.8336, 0.0142], ["C", 0.0004, 0.3332, 0.0131], ["Si", 0.1656, 0.6666, 0.0566], ["Si", 0.3334, 0.0002, 0.0571], ["Si", 0.1663, 0.1672, 0.0563], ["Si", 0.3343, 0.5008, 0.0566], ["Si", 0.5012, 0.8341, 0.056], ["Si", 0.5001, 0.3334, 0.0569], ["Si", 0.6667, 0.6677, 0.0562], ["Si", 0.8337, 0.0006, 0.0561], ["Si", 0.6666, 0.1668, 0.0567], ["Si", 0.8337, 0.5005, 0.0563], ["Si", 0.0, 0.8328, 0.0565], ["Si", 0.9999, 0.3328, 0.0561], ["C", 0.1667, 0.5, 0.0705], ["C", 0.3333, 0.8333, 0.0705], ["C", 0.1667, 1.0, 0.0705], ["C", 0.3333, 0.3333, 0.0705], ["C", 0.5, 0.6667, 0.0705], ["C", 0.5, 0.1667, 0.0705], ["C", 0.6667, 0.5, 0.0705], ["C", 0.8333, 0.8333, 0.0705], ["C", 0.6667, 1.0, 0.0705], ["C", 0.8333, 0.3333, 0.0705], ["C", 0.0, 0.6667, 0.0705], ["C", 0.0, 0.1667, 0.0705], ["Si", 0.1667, 0.5, 0.113], ["Si", 0.3333, 0.8333, 0.113], ["Si", 0.1667, 1.0, 0.113], ["Si", 0.3333, 0.3333, 0.113], ["Si", 0.5, 0.6667, 0.113], ["Si", 0.5, 0.1667, 0.113], ["Si", 0.6667, 0.5, 0.113], ["Si", 0.8333, 0.8333, 0.113], ["Si", 0.6667, 1.0, 0.113], ["Si", 0.8333, 0.3333, 0.113], ["Si", 0.0, 0.6667, 0.113], ["Si", 0.0, 0.1667, 0.113], ["C", 0.1667, 0.6667, 0.1272], ["C", 0.3333, 0.0, 0.1272], ["C", 0.1667, 0.1667, 0.1272], ["C", 0.3333, 0.5, 0.1272], ["C", 0.5, 0.8333, 0.1272], ["C", 0.5, 0.3333, 0.1272], ["C", 0.6667, 0.6667, 0.1272], ["C", 0.8333, 0.0, 0.1272], ["C", 0.6667, 0.1667, 0.1272], ["C", 0.8333, 0.5, 0.1272], ["C", 0.0, 0.8333, 0.1272], ["C", 0.0, 0.3333, 0.1272], ["Si", 0.1667, 0.6667, 0.1695], ["Si", 0.3333, 0.0, 0.1695], ["Si", 0.1667, 0.1667, 0.1695], ["Si", 0.3333, 0.5, 0.1695], ["Si", 0.5, 0.8333, 0.1695], ["Si", 0.5, 0.3333, 0.1695], ["Si", 0.6667, 0.6667, 0.1695], ["Si", 0.8333, 0.0, 0.1695], ["Si", 0.6667, 0.1667, 0.1695], ["Si", 0.8333, 0.5, 0.1695], ["Si", 0.0, 0.8333, 0.1695], ["Si", 0.0, 0.3333, 0.1695], ["C", 1.0, 0.5, 0.1835], ["C", 0.1667, 0.8333, 0.1835], ["C", 0.0, 0.0, 0.1835], ["C", 0.1667, 0.3333, 0.1835], ["C", 0.3333, 0.6667, 0.1835], ["C", 0.3333, 0.1667, 0.1835], ["C", 0.5, 0.5, 0.1835], ["C", 0.6667, 0.8333, 0.1835], ["C", 0.5, 1.0, 0.1835], ["C", 0.6667, 0.3333, 0.1835], ["C", 0.8333, 0.6667, 0.1835], ["C", 0.8333, 0.1667, 0.1835], ["Si", 1.0, 0.5, 0.226], ["Si", 0.1667, 0.8333, 0.226], ["Si", 0.0, 0.0, 0.226], ["Si", 0.1667, 0.3333, 0.226], ["Si", 0.3333, 0.6667, 0.226], ["Si", 0.3333, 0.1667, 0.226], ["Si", 0.5, 0.5, 0.226], ["Si", 0.6667, 0.8333, 0.226], ["Si", 0.5, 1.0, 0.226], ["Si", 0.6667, 0.3333, 0.226], ["Si", 0.8333, 0.6667, 0.226], ["Si", 0.8333, 0.1667, 0.226], ["C", 0.1667, 0.6667, 0.2402], ["C", 0.3333, 0.0, 0.2402], ["C", 0.1667, 0.1667, 0.2402], ["C", 0.3333, 0.5, 0.2402], ["C", 0.5, 0.8333, 0.2402], ["C", 0.5, 0.3333, 0.2402], ["C", 0.6667, 0.6667, 0.2402], ["C", 0.8333, 0.0, 0.2402], ["C", 0.6667, 0.1667, 0.2402], ["C", 0.8333, 0.5, 0.2402], ["C", 0.0, 0.8333, 0.2402], ["C", 0.0, 0.3333, 0.2402], ["H", 0.1667, 0.6667, 0.2642], ["H", 0.3333, 0.0, 0.2642], ["H", 0.1667, 0.1667, 0.2642], ["H", 0.3333, 0.5, 0.2642], ["H", 0.5, 0.8333, 0.2642], ["H", 0.5, 0.3333, 0.2642], ["H", 0.6667, 0.6667, 0.2642], ["H", 0.8333, 0.0, 0.2642], ["H", 0.6667, 0.1667, 0.2642], ["H", 0.8333, 0.5, 0.2642], ["H", 0.0, 0.8333, 0.2642], ["H", 0.0, 0.3333, 0.2642], ["O", 0.1789, 0.8019, 0.8635], ["Al", 0.3509, 0.082, 0.7145], ["Al", 0.1712, 0.0132, 0.943], ["Ti", 0.9809, 0.2575, 0.8389], ["Al", 0.235, 0.8078, 0.7393], ["O", 0.5256, 0.0141, 0.6516], ["O", 0.8056, 0.2032, 0.8543], ["O", 0.724, 0.6491, 0.9121], ["O", 0.0039, 0.339, 0.9204], ["O", 0.503, 0.7001, 0.7605], ["O", 0.1431, 0.3108, 0.6519], ["Al", 0.3788, 0.0428, 0.7881], ["O", 0.8506, 0.0087, 0.9163], ["O", 0.1918, 0.0609, 0.8583], ["Ti", 0.8022, 0.6817, 0.8173], ["Al", 0.5025, 0.1698, 0.9379], ["Al", 0.1611, 0.5073, 0.9393], ["O", 0.2813, 0.7164, 0.7098], ["O", 0.8314, 0.6461, 0.8547], ["Ti", 0.5619, 0.3336, 0.8269], ["O", 0.0613, 0.1672, 0.8138], ["O", 0.6994, 0.8554, 0.961], ["O", 0.0158, 0.1774, 0.6959], ["O", 0.3352, 0.164, 0.9641], ["O", 0.2067, 0.9107, 0.7059], ["Al", 0.8084, 0.8196, 0.6728], ["O", 0.3172, 0.6353, 0.8131], ["O", 0.3136, 0.6717, 0.965], ["O", 0.5008, 0.3332, 0.9216], ["O", 0.9863, 0.6536, 0.7021], ["O", 0.039, 0.8893, 0.9138], ["Ti", 0.6881, 0.4921, 0.7587], ["O", 0.0503, 0.3824, 0.8042], ["Al", 0.9023, 0.3638, 0.7295], ["O", 0.5058, 0.8573, 0.923], ["O", 0.1876, 0.6349, 0.7598], ["O", 0.514, 0.4928, 0.9634], ["O", 0.5316, 0.1849, 0.8051], ["O", 0.1572, 0.7912, 0.6513], ["O", 0.6632, 0.3306, 0.9634], ["Al", 0.6791, 0.5062, 0.9412], ["O", 0.991, 0.8525, 0.8114], ["Ti", 0.4771, 0.6302, 0.675], ["Al", 0.1119, 0.7922, 0.8263], ["Al", 0.689, 0.9937, 0.9355], ["O", 0.7219, 0.946, 0.734], ["O", 0.6667, 0.1705, 0.9162], ["O", 0.8052, 0.1633, 0.962], ["Ti", 0.5007, 0.7234, 0.8002], ["O", 0.7569, 0.6866, 0.7571], ["O", 0.8224, 0.6689, 0.9629], ["Ti", 0.9054, 0.0735, 0.7285], ["Ti", 0.3463, 0.3596, 0.9337], ["O", 0.3442, 0.6608, 0.6523], ["O", 0.3608, 0.5097, 0.7075], ["O", 0.2689, 0.1939, 0.7102], ["Al", 0.7603, 0.5348, 0.8858], ["O", 0.073, 0.2486, 0.8707], ["O", 0.0185, 0.0697, 0.7603], ["O", 0.1797, 0.1828, 0.9219], ["O", 0.6913, 0.4866, 0.8022], ["Al", 0.8433, 0.3347, 0.9367], ["Ti", 0.6464, 0.1777, 0.6743], ["Al", 0.6578, 0.1889, 0.8749], ["Al", 0.0673, 0.2586, 0.7765], ["O", 0.2287, 0.6773, 0.9166], ["O", 0.5485, 0.9061, 0.8125], ["O", 0.6561, 0.7131, 0.8185], ["O", 0.0708, 0.453, 0.7079], ["O", 0.0195, 0.4858, 0.6528], ["O", 0.6628, 0.3248, 0.6514], ["O", 0.1899, 0.8569, 0.9636], ["Al", 0.6586, 0.7596, 0.7375], ["O", 0.8306, 0.6913, 0.6524], ["O", 0.8347, 0.1825, 0.6498], ["O", 0.6613, 0.8203, 0.6517], ["O", 0.6445, 0.7053, 0.6998], ["O", 0.4942, 0.5074, 0.6513], ["O", 0.2403, 0.0892, 0.7926], ["Al", 0.3423, 0.3604, 0.7298], ["O", 0.2909, 0.8895, 0.8118], ["O", 0.3922, 0.324, 0.831], ["O", 0.6552, 0.3554, 0.8656], ["O", 0.4916, 0.0419, 0.8638], ["Al", 0.394, 0.6929, 0.9021], ["O", 0.9985, 0.4853, 0.9626], ["Al", 0.0687, 0.9553, 0.7779], ["O", 0.2225, 0.384, 0.7546], ["Al", 0.0164, 0.1838, 0.908], ["O", 0.3301, 0.0121, 0.9196], ["O", 0.1979, 0.3724, 0.9632], ["O", 0.3699, 0.9923, 0.7508], ["Al", 0.0213, 0.8214, 0.7159], ["O", 0.007, 0.9796, 0.9633], ["Al", 0.3361, 0.8369, 0.9418], ["Ti", 0.193, 0.9448, 0.8858], ["O", 0.2936, 0.1558, 0.6526], ["O", 0.4903, 0.0143, 0.9634], ["O", 0.5042, 0.3911, 0.7465], ["Al", 0.9832, 0.3092, 0.6743], ["O", 0.5264, 0.1634, 0.703], ["O", 0.9152, 0.8958, 0.707], ["O", 0.9258, 0.2396, 0.7522], ["O", 0.4343, 0.7443, 0.8656], ["Al", 0.1423, 0.5717, 0.7971], ["Al", 0.8545, 0.8319, 0.9328], ["Al", 0.2205, 0.169, 0.8265], ["O", 0.8142, 0.4404, 0.7476], ["Al", 0.2361, 0.5459, 0.73], ["O", 0.9913, 0.9956, 0.6526], ["Al", 0.149, 0.158, 0.6727], ["Ti", 0.4208, 0.8746, 0.8424], ["O", 0.3378, 0.5079, 0.9153], ["Ti", 0.1271, 0.6575, 0.6801], ["O", 0.0265, 0.6199, 0.8136], ["O", 0.076, 0.8285, 0.7542], ["O", 0.805, 0.4644, 0.9177], ["O", 0.8164, 0.2555, 0.6989]]}, "definitions": "The barrier for holes is the channel's valence edge less the insulator's, and that for electrons is the insulator's conduction edge less the channel's. By our own rule, the glass's valence edge passes over one filled level for every 20 anions, which in oxides usually puts it 0.2 to 0.7 eV under the highest, and with nitrogen can put it further. Its conduction edge passes over up to as many empty levels that are spread over fewer than ten atoms.", "run_times": ["r²SCAN and HSE06 on the channel's crystal (8 atoms): 8 s on 16 vCPUs (Intel Xeon).", "melt, quench and vibrations of the glass with PET-MAD, 6 runs (114 atoms): 2,612 to 3,048 s each on 4 vCPUs (AMD EPYC).", "r²SCAN relaxation of the glass in the DFT code, 6 runs (114 atoms): 104 to 600 s each on 16 vCPUs (AMD EPYC, Intel Xeon).", "levels of the glass in the DFT code, once with HSE06 and twice with dielectric-dependent PBE0, 6 runs (114 atoms): 201 to 953 s each on 16 vCPUs (AMD EPYC).", "melt and quench of the insulator on the channel with PET-MAD, 10 runs (286 atoms): 925 to 2,164 s each on 16 vCPUs (AMD EPYC, Intel Xeon).", "r²SCAN relaxation of the stack in the DFT code, 10 runs (382 atoms): 219 to 510 s each on 16 vCPUs (Intel Xeon)."]}